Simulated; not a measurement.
{"formula": "RbHgZnF6", "space_group": "C2/m", "property": "magnetic ground state among collinear orders", "method": {"name": "r²SCAN", "program": "dft", "known_error": "On oxides and halides that come out as metals without a U in our tests, it told rightly whether a magnet has a net moment or is an antiferromagnet in 25 of 44, and gave moments to 32 of 38 that have no magnetic order. Its competing phases and elements may have used any of our builds. Put on one zero, their energies agreed within 0.13 meV per atom in nine of ten, but about one magnetic run in fifty ended in another state."}, "notes": ["The moments are spins alone, and a site's is that within a sphere whose radius is about 0.4 of its atom's shortest bond.", "A label such as Zn2 counts that element's sites, in the structure's order.", "The values with spin–orbit coupling rest on a further run, with no atom moved and the spins started along c. All the others leave it out.", "Without a U, r²SCAN can turn an insulating oxide or halide with moments into a metal.", "r²SCAN can give a metal moments that are too large, or that the real one lacks, and can choose the wrong order."], "caution": "Some of these results are doubtful; see the notes after them.", "values": {"magnetic_order": "antiferromagnetic", "kind_of_order_is_decided_in_this_method": false, "net_moment_μB_per_formula_unit": 0.0, "site_moments_μB": {"Hg": [0.2, -0.2], "Zn2": [0.1, -0.1], "F2": [0.13, -0.13], "F3": [0.09, -0.09], "F4": [0.09, -0.09]}, "with_spin_orbit": {"sizes_of_spin_moments_μB": {"Hg": 0.2}}, "without_it_on_the_same_k_points": {"sizes_of_spin_moments_μB": {"Hg": 0.2}}, "list_of_orders": [{"order": "parallel spins", "energy_meV_per_magnetic_atom": 0}, {"order": "the ground state's order (spins opposed in half of the Hg–Hg pairs at 6.45 Å)", "energy_meV_per_magnetic_atom": 4.0}, {"order": "spins opposed in all of the Hg–Hg pairs at 6.45 Å", "energy_meV_per_magnetic_atom": 8.6}, {"order": "no moments", "energy_meV_per_magnetic_atom": 25}]}, "structure": {"cell": {"a": 12.826, "b": 7.842, "c": 7.512, "beta": 125.01}, "sites": [["Rb", "4i", 0.3311, 0, 0.5429], ["Hg", "4e", 0.25, 0.25, 0], ["Zn", "2a", 0, 0, 0], ["Zn", "2c", 0, 0, 0.5], ["F", "4i", 0.0372, 0, 0.2852], ["F", "4i", 0.3521, 0, 0.1299], ["F", "8j", 0.1321, 0.1781, 0.6519], ["F", "8j", 0.1327, 0.1805, 0.1086]], "relaxed_in": "r²SCAN", "starting_structure": "a calculated one from the Alexandria database"}, "ground_state": {"method": "r²SCAN", "program": "dft", "energy_above_hull_meV_per_atom": 44}, "notes_on_the_results": {"notes": ["By their coarse meshes of k-points, the list's energies can be several meV off.", "The crystal's relaxation began in space group Imma with 18 atoms in the primitive cell, and didn't keep that symmetry.", "The magnetic order is undecided, since the lowest states are too close to rank with confidence. One of them has a net moment of 1.0 μB per formula unit, and the values are for another. Spins are parallel out to 3.92 Å, and opposed in all of the Hg–Hg pairs at 6.41 Å and in none at 6.50 Å.", "This is the lowest state found from eight collinear starts. The list's distances and energies, per Hg, are from rougher runs with fewer k-points, on the structure relaxed from parallel spins. With the two compared states relaxed and with the full k-points, this state lies 0.6 meV per Hg below parallel spins.", "The ground state's Fermi level lies about 0.3 eV below a gap of about 3.2 eV, with 4 holes between them for every 36 atoms."]}}